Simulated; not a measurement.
{"material": "an amorphous solid of 69.4% SiO₂, 10.8% B₂O₃, 3.1% BaO, 10.4% Na₂O, 6.3% K₂O by moles", "nominal_atomic_percent": {"B": 6.78, "Ba": 0.97, "K": 3.96, "Na": 6.56, "O": 59.96, "Si": 21.78}, "how_its_cells_were_made": "The learned potential PET-MAD-S 1.6 cooled 6 melts of about 101 atoms (starting temperature 4000 to 4500 K) at 110 to 120 K/ps, with its pressure corrected to DFT's, to 45% of their starting temperature, and then to 300 K in a few ps. VASP, in r²SCAN+rVV10 without spin, then relaxed each glass's atoms and volume at 0 K. Springs kept the hot anions from pairing. So fast a quench leaves more disorder than a real glass has, and the composition may really crystallise or unmix.", "caution": "Some of these results are doubtful; see the notes after them.", "cells": 6, "density": {"method": "The volume that VASP's r²SCAN+rVV10 gave after the learned potential's quench.", "known_error": "It was 4% from the measured density (root mean square) in 45 oxide glasses and dense films.", "g_per_cm3": 2.34}, "thermal_conductivity": {"method": "Calculated by the harmonic theory of Allen and Feldman, in r²SCAN+rVV10 without spin, by our plane-wave PAW DFT code. That relaxed each cell's atoms again at its volume, to 0.003 eV/Å, and found its force constants by perturbation theory, at 500 eV and Γ. They were interpolated to 4×4×4 wavevectors, with the long-ranged forces of the Born charges. A mode's diffusivity sums its couplings to the others by the heat flux, and we gave that sum's delta function a Gaussian's standard deviation of 1.3 to 1.4 meV, which is four spacings of the lower half of the modes. The modes have Bose–Einstein statistics, and the structure is frozen at every temperature. Anharmonicity, the long free paths of sound waves, any electrons' heat and a film's interfaces are left out.", "known_error": "It usually reads low, and it failed its check on films. For about 55 bulk oxide glasses at room temperature, it gave a median 0.8 of the measured value, and 0.65 to 1.1 for eight in ten. About a quarter of those were measured as diffusivities, which we multiplied by our own heat capacities. For 19 oxide and nitride films the median was 0.8 too, but that range was 0.5 to 1.6, and it predicted the changes between one laboratory's films no better than assuming none. In–Zn and In–Ga–Zn oxides read 0.45 to 0.75, and no oxide of Hf or Zr could be checked. Other temperatures are nearly unchecked, and the cold values can be much lower still, as Si₃N₄'s was at 100 K.", "numerical_tests": "In tests on three to fourteen oxide cells each, other k-points, a higher cutoff or HSE06 moved the value at 300 K by under 2%. Twice the atoms moved Al₂O₃'s by 2%, and SiO₂'s by −1 ± 8%. VASP's force constants, with our own sum, agreed within 3% in two cells.", "cautions": ["Some of these results are doubtful; see the notes after them."], "at_300_k_w_per_m_k": 0.648, "its_standard_error_over_the_cells": 0.03, "by_cell_at_300_k_w_per_m_k": {"1": 0.703, "2": 0.617, "3": 0.697, "4": 0.614, "5": 0.531, "6": 0.723}, "thermal_diffusivity_at_300_k_mm2_per_s": 0.366, "by_temperature_w_per_m_k": {"100 K": 0.36, "150 K": 0.473, "200 K": 0.55, "250 K": 0.605, "300 K": 0.648, "400 K": 0.707, "500 K": 0.746, "600 K": 0.771}, "notes_on_the_results": {"cautions": ["In cell 2, some interpolated modes away from Γ are imaginary, and are left out."]}}, "minimum_thermal_conductivity": {"method": "Cahill and Pohl's formula, for comparison, with the speeds of sound from Voigt's averages of VASP's r²SCAN+rVV10 elastic constants. For those a learned potential proposed how the ions follow a strain.", "known_error": "For about 75 oxides and nitrides, the value at 300 K was a median 1.0 times the measured one, and 0.7 to 1.6 for eight in ten. Such cells' Young's moduli average about a fifth under the measured ones, so the speeds are probably a tenth low.", "longitudinal_and_transverse_speeds_km_per_s": [4.65, 2.8], "at_300_k_w_per_m_k": 0.86, "at_high_temperature_w_per_m_k": 0.95}, "thermodynamics": {"method": "Our harmonic sums over the same r²SCAN+rVV10 modes of our DFT code, at constant volume.", "known_error": "They weren't checked against measurements. They leave out anharmonicity, expansion, the glass transition and the configurational entropy.", "heat_capacity_j_per_g_k": {"100 K": 0.326, "150 K": 0.468, "200 K": 0.581, "250 K": 0.675, "300 K": 0.753, "400 K": 0.872, "500 K": 0.955, "600 K": 1.01}, "vibrational_entropy_at_300_k_j_per_k_and_mole_of_atoms": 17.3, "zero_point_energy_mev_per_atom": 97.0}, "vibrations": {"method": "Our sums over the same harmonic r²SCAN+rVV10 modes and Allen–Feldman diffusivities of our DFT code, with the cells pooled. A participation ratio is 1 where all atoms share a mode's energy equally.", "known_error": "They weren't checked against measurements. In four cells of various glasses, VASP's wavenumbers agreed within about 5 cm⁻¹ (root mean square). So small a cell describes the lowest band poorly, and overstates a localised mode's participation ratio.", "columns": ["per cent of the modes", "their mean diffusivity in mm²/s", "per cent of the conductivity at 300 K", "their mean participation ratio at Γ", "per cent of the infrared intensity at Γ, by the Born charges of every cell"], "by_wavenumber_per_cm": {"0 to 100": [10.1, 0.58, 25.2, 0.25, 0.6], "100 to 200": [15.3, 0.456, 29.0, 0.32, 1.7], "200 to 300": [12.1, 0.364, 17.1, 0.36, 1.9], "300 to 400": [11.1, 0.313, 12.0, 0.39, 3.5], "400 to 500": [9.5, 0.278, 8.0, 0.4, 7.7], "500 to 600": [5.6, 0.151, 2.1, 0.27, 2.8], "600 to 700": [5.0, 0.181, 1.8, 0.24, 2.6], "700 to 800": [6.0, 0.214, 2.1, 0.25, 4.9], "800 to 900": [4.1, 0.1, 0.5, 0.16, 6.3], "900 to 1000": [4.3, 0.073, 0.3, 0.1, 13.2], "1000 to 1100": [7.1, 0.196, 1.0, 0.18, 26.4], "1100 to 1200": [6.0, 0.227, 0.7, 0.17, 14.1], "1200 to 1300": [1.2, 0.159, 0.1, 0.06, 3.0], "1300 to 1400": [0.9, 0.056, 0.0, 0.04, 3.9], "1400 to 1500": [1.0, 0.105, 0.0, 0.03, 4.6], "1500 to 1600": [0.4, 0.05, 0.0, 0.03, 1.4], "1600 to 1700": [0.1, 0.022, 0.0, 0.02, 0.2], "1900 to 2000": [0.1, 0.018, 0.0, 0.03, 0.1], "2000 to 2100": [0.3, 0.04, 0.0, 0.03, 1.3]}}, "dielectric_response": {"method": "Perturbation theory in r²SCAN+rVV10 by our DFT code, on a shifted 2×2×2 mesh, with the ions' part from the harmonic modes at Γ. One soft mode can dominate that part in a cell, so these are medians over every cell.", "known_error": "These weren't themselves checked against measurements. In 356 oxide cells both constants were a median 2% above those of a method in VASP, whose static constant erred by about 25% against measured oxides. That one was 1.6 to 1.8 times too high for five of nine films with much La or Zr, and only 0.4 to 0.6 of the four highest measured constants, those of Nb₂O₅, SrTa₂O₆, LaLuO₃ and a bismuth borate.", "electronic_dielectric_constant": 2.23, "static_dielectric_constant": 5.85, "mean_born_charges_e": {"B": 2.11, "Ba": 2.52, "K": 1.18, "Na": 1.07, "O": -1.59, "Si": 3.07}}, "notes_on_the_results": {"caution": ["In these cells, as last relaxed in r²SCAN+rVV10 by our DFT code, boron has only two neighbours within 2 Å at 6 of 41 sites. The learned potential's fast quench often leaves such atoms, which a real glass needn't have. In r²SCAN+rVV10, cells with them typically have a harmonic mode at 1,800 to 2,100 cm⁻¹, which cells without them lack."]}, "run_times": ["r²SCAN+rVV10 relaxation, perturbation theory with a field and Allen–Feldman sums in our DFT code, 6 runs (98 to 102 atoms): 479 to 606 s each on 16 vCPUs (AMD EPYC)."]}